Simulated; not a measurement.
{"material": "I4/mcm TiSb₂(110) on Fm-3m Al(111)", "family": "joints between two conductors", "design": {"substrate": "Al", "film": "TiSb2", "fit": 1}, "method": "One abrupt interface between two stoichiometric slabs in vacuum, at 0 K, with the film strained to the substrate. Indices are on the axes of each space group's standard setting. Each crystal was relaxed beforehand in r²SCAN+rVV10 in VASP. The learned potential PET-MAD ranked its faces and endings, and with D3 chose the arrangement, and but for magnetic metals and some other magnets set the film's thinning and inner displacements and each slab's far face, which DFT holds as they are. r²SCAN+rVV10 in our DFT code (PAW, 480 eV, dipole correction) relaxed up to 6 Å on each side of the interface, and the same atoms of each slab alone, for up to three pairs of endings. The values are those of the pair with the highest work of separation less the cost of its two cuts, which is the potential's less what the bare slabs gain in DFT.", "check_against_measurements": {"summary": "The works were compared with published values for 30 pairs. The 6 pairs of solid elements, whose values rest on estimated surface energies, were 0.27 J/m² off (root mean square), but the 24 of a metal on a carbide, nitride or boride, mostly measured as liquid drops and then raised by 28% (the median by which the solid metals' calculated surface energies exceed their liquids' measured surface tensions), were 1.3 J/m² too high on average, and their differences hardly beat predicting none (1.15 against 1.26 J/m²). The work functions of 41 faces, nearly all of elements, were 0.31 eV off, and 0.11 eV too low on average. Works between other compounds, and the distance, are unchecked. About a fifth of the library was added after this comparison: most of its magnets, ordered alloys and semimetals, every crystal of over 24 atoms, and those with Pr, Nd or a noble gas.", "properties": {"work of separation": {"bar": "missed, with an error in a change of 1.18 J/m², against a bar of 0.45 and 1.44 for predicting no change", "least_change_taken_as_resolved": "1.45 J/m²"}, "contact potential": {"bar": "missed, with an error in a change of 0.41 eV, against a bar of 0.30 and 0.82 for predicting no change", "least_change_taken_as_resolved": "0.45 eV"}}}, "warnings": ["Nothing tests how far the two crystals would react in time, or whether this interface could be grown. Other faces, endings or oxygen contents can give very different values."], "substrate": {"formula": "Al", "space_group": "Fm-3m", "lattice_lengths_A": [3.978, 3.978, 3.978], "face": "(111)", "cells_in_the_ending": 1, "outer_planes_before_relaxing": "Al, Al at 2.3 Å", "bare_work_function_eV": 4.11}, "film": {"formula": "TiSb2", "space_group": "I4/mcm", "lattice_lengths_A": [6.677, 6.677, 5.785], "face": "(110)", "cells_in_the_ending": 1, "outer_planes_before_relaxing": "Sb, Ti₂ at 0.9 Å, Sb at 1.9 Å", "on_the_relaxed_bare_face": "each element's outermost atom lies at a depth of 0.0 Å for Sb and 1.1 Å for Ti", "note": "The lattice lengths are the unstrained crystal's, and the bare levels the strained film's.", "bare_work_function_eV": 4.61}, "fit": "1 cell of TiSb₂(110) on 4 of Al(111), with [1-11] along [10-1], in 27.4 Å² and 42 atoms; the film is strained by +3.2% and −2.8% in the plane and +0.3% along its normal", "values": {"work_of_separation_J_per_m2": 1.78, "shortest_distance_across_A": 2.71, "contact_potential_eV": 0.5}, "standard_errors": {}, "definitions": {"work_of_separation_J_per_m2": "The energy to part the interface into two relaxed slabs, with the film still strained.", "shortest_distance_across_A": "The shortest distance between an atom of the substrate and one of the film.", "contact_potential_eV": "The film's work function less the substrate's, on the bare faces that join."}, "search": ["the learned potential PET-MAD, with D3's dispersion, relaxed 32 placings of 2 pairs of endings, and has a work of separation of 2.00 J/m² for this one", "TiSb₂ ends, before relaxing and in one cell of its face, in Sb, Ti₂ at 0.9 Å, Sb at 1.9 Å"], "other_endings": ["in the same DFT with TiSb₂ ending in Sb₂, Sb at 1.4 Å, Ti₂ at 2.4 Å, which ranks 0.89 J/m² behind: contact potential +0.85 eV and work of separation 0.92 J/m², with a bare work function of 4.97 eV for TiSb₂ and Sb–Al nearest across (its joined cell's furthest atom, of Sb, moved 0.16 Å)"], "bonding": "shortest distance across 2.71 Å (Sb–Al, the film's atom first); contacts within 1.17 times their covalent radii and 0.7 Å of both atoms' shortest: Sb–Al 10.9 per nm² at 2.71–2.73 Å, Ti–Al 21.9 per nm² at 2.92–3.21 Å", "structure": {"cell_A": [[5.625, 0.0, 0.0], [-2.813, 4.872, 0.0], [0.0, 0.0, 40.32]], "symbols": "Al Al Al Al Al Al Al Al Al Al Al Al Al Al Al Al Al Al Al Al Al Al Al Al Sb Sb Sb Ti Ti Sb Sb Sb Sb Ti Ti Sb Sb Sb Sb Ti Ti Sb", "substrate_atoms": 24, "positions_from_the_learned_potential_A": [[1.4, 0.8, 7.17], [0.0, 1.62, 9.49], [0.0, 0.0, 11.79], [1.41, 0.81, 14.08], [-0.01, 1.62, 16.39], [-0.0, 0.01, 18.86], [-0.0, 3.24, 7.17], [-1.4, 4.06, 9.49], [-1.41, 2.44, 11.79], [-0.0, 3.25, 14.08], [-1.41, 4.06, 16.39], [4.13, 2.4, 18.7], [4.22, 0.8, 7.17], [2.81, 1.62, 9.49], [2.81, 0.0, 11.79], [4.22, 0.81, 14.08], [2.83, 1.64, 16.3], [2.78, 0.08, 18.56], [2.81, 3.24, 7.17], [1.41, 4.06, 9.49], [1.41, 2.44, 11.79], [2.81, 3.25, 14.08], [1.43, 4.08, 16.41], [1.46, 2.39, 18.56], [1.42, 4.05, 33.14], [-1.26, 2.56, 33.15], [1.5, 0.86, 31.83], [2.9, 3.3, 30.77], [4.31, 0.87, 30.79], [0.09, 3.32, 29.94], [2.78, 1.61, 28.43], [0.2, 0.15, 28.43], [0.09, 3.31, 26.99], [4.3, 0.88, 26.06], [2.9, 3.31, 26.07], [1.49, 0.88, 25.15], [1.38, 4.06, 23.73], [-1.21, 2.57, 23.73], [1.49, 0.88, 22.18], [2.9, 3.3, 21.31], [4.3, 0.87, 21.31], [0.12, 3.32, 20.72]], "relaxed_positions_A": [[1.4, 0.8, 7.17], [0.0, 1.62, 9.49], [0.0, 0.0, 11.79], [1.41, 0.81, 14.08], [-0.01, 1.62, 16.4], [0.02, 0.03, 18.9], [-0.0, 3.24, 7.17], [-1.4, 4.06, 9.49], [-1.41, 2.44, 11.79], [0.0, 3.25, 14.08], [-1.41, 4.06, 16.4], [4.14, 2.41, 18.71], [4.22, 0.8, 7.17], [2.81, 1.62, 9.49], [2.81, 0.0, 11.79], [4.22, 0.81, 14.08], [2.82, 1.64, 16.32], [2.81, 0.1, 18.6], [2.81, 3.24, 7.17], [1.41, 4.06, 9.49], [1.41, 2.44, 11.79], [2.81, 3.25, 14.08], [1.42, 4.07, 16.42], [1.47, 2.4, 18.6], [1.4, 4.05, 33.18], [-1.28, 2.56, 33.19], [1.49, 0.86, 31.87], [2.88, 3.3, 30.81], [4.3, 0.87, 30.83], [0.07, 3.31, 29.98], [2.77, 1.6, 28.47], [0.18, 0.15, 28.47], [0.07, 3.31, 27.03], [4.29, 0.87, 26.1], [2.89, 3.31, 26.11], [1.48, 0.87, 25.18], [1.36, 4.05, 23.76], [-1.22, 2.57, 23.77], [1.48, 0.87, 22.22], [2.88, 3.3, 21.34], [4.28, 0.87, 21.34], [0.1, 3.32, 20.74]], "largest_force_eV_per_A": 0.023}, "run_times": ["structure search with the learned potential PET-MAD and D3 (42 atoms): 66 s on 16 vCPUs (AMD EPYC).", "r²SCAN+rVV10 relaxation of a slab in our DFT code, 5 runs (18 to 42 atoms): 14 to 126 s each on 16 vCPUs (AMD EPYC, Intel Xeon).", "r²SCAN+rVV10 single point of a slab in our DFT code, 5 runs (18 to 42 atoms): 18 to 110 s each on 16 vCPUs (AMD EPYC, Intel Xeon)."]}